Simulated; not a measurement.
{"material": "AlN with La on 25% of the cation sites, with the dopants confined to every second basal plane, stress-free", "wanted": "its permittivity, stiffness and piezoelectric constants", "series": ["AlN with 12 La on cation sites, in a cell of 48 formula units, stress-free: the dopants' arrangement changes", "AlN with 12 X on cation sites, in a cell of 48 formula units, with the dopants confined to every second basal plane, stress-free: the element X changes", "AlN with n La on cation sites, in a cell of 48 formula units, with the dopants confined to every second basal plane, stress-free: the number n changes"], "method": "Plane-wave PAW DFT in our DFT code, at 0 K, in a neutral periodic cell of 48 formula units, Al36La12N48, with a smooth cutoff centred at 570 eV (510 in HSE06). Structures were searched with the learned potential PET-MAD, and relaxed on the forces of r²SCAN+rVV10. The cell's a and c are relaxed, and it keeps its hexagonal shape. Values in r²SCAN, PBEsol, LDA and HSE06 are each relaxed again in that functional, on its own lattice. Gaps are between the last filled and the first empty level on four k-points that include Γ, after a search for lower electronic states. Optical permittivities and Born charges are by perturbation theory, on k-points that our DFT code refines. The ions' harmonic response, the stiffness and the Berry phases are by finite differences on the k-point (¼, ¼, ¼), and in HSE06 on those four points.", "definitions": "Permittivities are relative and at fixed strain, stiffnesses are at fixed field, and piezoelectric constants are the proper ones. All are those of one domain, with no part from moving walls, hopping defects or a change of phase. Axis 3 is c, from a cation to the anion that it bonds along c, and the tensors are averaged about it. d33f = e33/C33 and e31f = e31 − e33·C13/C33 are a clamped film's, kt² = e33²/(e33² + ε₀·ε33·C33), and the sound speed is the longitudinal one at open circuit. The effective polar frequency is that at which one vibration with all the Born charges' strength would give the ions' part of the permittivity. The shifts are means along axis 3, for a field or a strain along it, and linearity is tested only there. Coordinations are Hoppe's effective ones.", "known_errors": ["Mean errors of r²SCAN+rVV10 against measurements at room temperature, with marks that were set beforehand: undoped wurtzites' stiffness, 5% on 15 values (mark 10%); undoped wurtzites' piezoelectric constants, 17% on 6 values (mark 20%); undoped wurtzites' static permittivity, 8% on 5 values (mark 15%); AlScN's stiffness, 5% on 14 values (mark 10%) and 8% on 6 changes with doping (mark 50%); AlScN's piezoelectric constants e, 10% on 11 values (mark 20%) and 22% on 2 changes with doping (mark 50%); AlScN's piezoelectric constants d, 13% on 7 values (mark 30%); d33 in wurtzite alloys other than AlScN, 57% on 4 values (mark 30%), which misses; their gain in d33, 37% on 6 changes with doping (mark 50%); AlN alloys' coupling, 36% on 7 values (mark 30%) and 65% on 2 changes with doping (mark 50%), which misses; AlN alloys' sound speed, 6% on 5 values (mark 7%) and 20% on 3 changes with doping (mark 50%); AlN alloys' static permittivity, 19% on 8 values (mark 20%); wurtzites' optical permittivity, 12% on 11 values (mark 10%) and 37% on 5 changes with doping (mark 50%), which misses.", "For AlN and its alloys alone, the sizes were off by these amounts: static permittivity −35 to +15% (9 values); constants e −13 to +24% (14 values); constants d −22 to +28% (9 values); coupling −4 to +94% (7 values); stiffness −16 to +14% (19 values); optical permittivity −6 to −3% (3 values).", "Most alloys' measured values are films' or resonators', and laboratories differ by up to about half, so that error may not all be the method's. Strained films, GaN's piezoelectric constants and hosts other than AlN, GaN and ZnO weren't checked against measurements.", "Against denser k-meshes, in three alloys, the semilocal permittivities, stiffnesses and e33 moved by 0.2% at most, and the shears' e by under 2%.", "In 8 polar cells VASP, along our DFT code's patterns of shifts, differed on average by 12.6% in the ions' part of ε33, 1.2% in e33 and 0.3% in C33.", "In 12 nitride alloys, the standard deviation between two or three quasi-random arrangements was 0 to 8% in e33, 1 to 12% in d33f and 0 to 5% in ε33."], "phases": {"wurtzite": {"static_permittivity_33": {"r²SCAN+rVV10": 12.66, "r²SCAN": 12.8, "PBEsol": 13.46, "LDA": 13.21, "HSE06": 12.33}, "static_permittivity_11": {"r²SCAN+rVV10": 13.55, "r²SCAN": 13.53, "PBEsol": 14.3, "LDA": 14.17, "HSE06": 12.99}, "optical_permittivity_33": {"r²SCAN+rVV10": 5.43, "r²SCAN": 5.39, "PBEsol": 5.98, "LDA": 5.91, "HSE06": 5.13}, "optical_permittivity_11": {"r²SCAN+rVV10": 5.85, "r²SCAN": 5.8, "PBEsol": 6.5, "LDA": 6.45, "HSE06": 5.47}, "e33_C_per_m2": {"r²SCAN+rVV10": 0.68, "r²SCAN": 0.59, "PBEsol": 0.89, "LDA": 0.93, "HSE06": 0.7}, "e31_C_per_m2": {"r²SCAN+rVV10": -0.38, "r²SCAN": -0.36, "PBEsol": -0.43, "LDA": -0.45, "HSE06": -0.39}, "e15_C_per_m2": {"r²SCAN+rVV10": -0.67, "r²SCAN": -0.64, "PBEsol": -0.64, "LDA": -0.66, "HSE06": -0.62}, "d33_pm_per_V": {"r²SCAN+rVV10": 4.0, "r²SCAN": 3.6, "PBEsol": 5.5, "LDA": 5.4, "HSE06": 4.1}, "d31_pm_per_V": {"r²SCAN+rVV10": -2.2, "r²SCAN": -2.0, "PBEsol": -2.8, "LDA": -2.8, "HSE06": -2.2}, "d15_pm_per_V": {"r²SCAN+rVV10": -23.4, "r²SCAN": -20.8, "PBEsol": -21.2, "LDA": -22.1, "HSE06": -18.3}, "d33f_pm_per_V": {"r²SCAN+rVV10": 2.47, "r²SCAN": 2.18, "PBEsol": 3.45, "LDA": 3.44, "HSE06": 2.55}, "e31f_C_per_m2": {"r²SCAN+rVV10": -0.62, "r²SCAN": -0.57, "PBEsol": -0.74, "LDA": -0.78, "HSE06": -0.63}, "thickness_coupling_kt2_percent": {"r²SCAN+rVV10": 1.5, "r²SCAN": 1.1, "PBEsol": 2.5, "LDA": 2.7, "HSE06": 1.6}, "C33_GPa": {"r²SCAN+rVV10": 275, "r²SCAN": 271, "PBEsol": 259, "LDA": 271, "HSE06": 274}, "C11_GPa": {"r²SCAN+rVV10": 234, "r²SCAN": 233, "PBEsol": 220, "LDA": 229, "HSE06": 235}, "C12_GPa": {"r²SCAN+rVV10": 112, "r²SCAN": 109, "PBEsol": 108, "LDA": 115, "HSE06": 109}, "C13_GPa": {"r²SCAN+rVV10": 94, "r²SCAN": 93, "PBEsol": 92, "LDA": 96, "HSE06": 94}, "C44_GPa": {"r²SCAN+rVV10": 29, "r²SCAN": 31, "PBEsol": 30, "LDA": 30, "HSE06": 34}, "sound_speed_along_c_km_per_s": {"r²SCAN+rVV10": 7.89, "r²SCAN": 7.84, "PBEsol": 7.69, "LDA": 7.78, "HSE06": 7.88}, "gap_eV": {"r²SCAN+rVV10": 1.95, "r²SCAN": 1.98, "PBEsol": 1.49, "LDA": 1.56, "HSE06": 2.72}, "lattice_constants_A": {"r²SCAN+rVV10": [3.306, 5.388], "r²SCAN": [3.313, 5.397], "PBEsol": [3.31, 5.37], "LDA": [3.282, 5.332], "HSE06": [3.313, 5.372]}, "what_explains_them_in_r²SCAN+rVV10": {"c_over_a": 1.63, "mean_u": 0.3788, "least_and_most_buckling_of_a_column_A": [0.21, 0.91], "volume_per_cation_site_A3": 25.5, "density_g_per_cm3": 4.492, "by_element": {"Al": {"coordination": 3.8, "bond_A": 1.934, "bader_charge_e": 2.47, "born_charge_11_33_e": [2.64, 2.72], "shift_against_N_pm_per_MV_per_cm": 0.31, "shift_against_N_pm_per_percent_of_strain": 0.45}, "La": {"coordination": 3.9, "bond_A": 2.297, "bader_charge_e": 1.76, "born_charge_11_33_e": [4.0, 3.57], "shift_against_N_pm_per_MV_per_cm": 0.42, "shift_against_N_pm_per_percent_of_strain": 1.45}, "N": {"coordination": 3.3, "bond_A": 1.958, "bader_charge_e": -2.29, "born_charge_11_33_e": [-2.98, -2.93]}}, "largest_shear_stress_that_the_held_shape_leaves_GPa": 1.2, "effective_polar_frequency_11_33_per_cm": [469, 476], "ions'_part_of_the_permittivity_33": {"linear": 7.23, "between fields of ±1 MV/cm": 7.23}, "with_the_ions_clamped": {"e33_C_per_m2": -0.69, "C33_GPa": 376}, "ions'_part_of_e33_C_per_m2": {"linear": 1.37, "between strains of ±0.5%": 1.36}}}}, "changes": {"from": "AlN with La on 25% of the cation sites, stress-free", "the wurtzite phase's static permittivity along c": {"r²SCAN+rVV10": -2.6, "r²SCAN": -2.58, "PBEsol": -2.84, "LDA": -2.79, "HSE06": -2.55, "methods_agree_on_the_sign": "yes"}, "the wurtzite phase's e33, in C/m²": {"r²SCAN+rVV10": -0.43, "r²SCAN": -0.47, "PBEsol": -0.36, "LDA": -0.36, "HSE06": -0.42, "methods_agree_on_the_sign": "yes"}, "the wurtzite phase's d33 with its plane clamped, in pm/V": {"r²SCAN+rVV10": -1.54, "r²SCAN": -1.71, "PBEsol": -1.41, "LDA": -1.35, "HSE06": -1.54, "methods_agree_on_the_sign": "yes"}, "the wurtzite phase's thickness coupling kt², in %": {"r²SCAN+rVV10": -1.7, "r²SCAN": -1.9, "PBEsol": -1.5, "LDA": -1.5, "HSE06": -1.7, "methods_agree_on_the_sign": "yes"}, "the wurtzite phase's C33, in GPa": {"r²SCAN+rVV10": -1, "r²SCAN": -2, "PBEsol": 3, "LDA": 1, "HSE06": 1, "methods_agree_on_the_sign": "no"}}, "r²SCAN+rVV10_structure_of_the_wurtzite_phase": {"cell_A": [[9.917, 0.0, 0.0], [0.0, 11.452, 0.0], [0.0, 0.0, 10.776]], "fractional_positions": {"Al": "0.0038 0.0146 0.9844; 0.1499 0.2459 0.9857; 0.9927 0.1658 0.2394; 0.1518 0.4121 0.2641; 0.9850 0.0120 0.4941; 0.1441 0.2517 0.4916; 0.0001 0.1662 0.7368; 0.1512 0.4087 0.7410; 0.9935 0.6605 0.2765; 0.1572 0.9267 0.2548; 0.9808 0.4889 0.4964; 0.9963 0.6621 0.7376; 0.1673 0.9274 0.7561; 0.3313 0.1828 0.2598; 0.5092 0.4131 0.2607; 0.5146 0.2562 0.4929; 0.3305 0.1804 0.7457; 0.5042 0.4214 0.7430; 0.3317 0.6642 0.2721; 0.5057 0.9223 0.2736; 0.3292 0.6642 0.7642; 0.5111 0.9181 0.7565; 0.8392 0.2465 0.9744; 0.6669 0.1651 0.2697; 0.8289 0.4120 0.2577; 0.6764 0.0043 0.4995; 0.8345 0.2493 0.4940; 0.6759 0.1651 0.7246; 0.8249 0.4084 0.7354; 0.6724 0.4898 0.9852; 0.6750 0.6605 0.2651; 0.8333 0.9133 0.2731; 0.6820 0.4889 0.4958; 0.8336 0.7394 0.4987; 0.6750 0.6540 0.7456; 0.8441 0.9187 0.7277", "La": "0.9746 0.4911 0.0031; 0.1542 0.7651 0.0041; 0.1521 0.7659 0.5023; 0.3456 0.0205 0.0006; 0.5275 0.2575 0.9946; 0.3243 0.0258 0.5008; 0.3158 0.4732 0.9987; 0.5144 0.7312 0.0032; 0.3295 0.4716 0.4988; 0.5182 0.7488 0.5095; 0.7048 0.0102 0.0104; 0.8356 0.7582 0.0000", "N": "0.9911 0.0002 0.1734; 0.1601 0.2516 0.1775; 0.9869 0.1673 0.4259; 0.1217 0.4004 0.4342; 0.0081 0.0054 0.6726; 0.1620 0.2458 0.6721; 0.9958 0.1683 0.9269; 0.1309 0.3868 0.9081; 0.9930 0.5003 0.2229; 0.1613 0.7507 0.2362; 0.9783 0.6464 0.4495; 0.1301 0.9496 0.4177; 0.9906 0.4947 0.6811; 0.1694 0.7579 0.7252; 0.9985 0.6605 0.9057; 0.1563 0.9508 0.9246; 0.3341 0.0078 0.2322; 0.5047 0.2467 0.2172; 0.3276 0.2211 0.4316; 0.5412 0.4057 0.4297; 0.3421 0.0063 0.7270; 0.5011 0.2536 0.6793; 0.3166 0.2064 0.9169; 0.5186 0.4366 0.9135; 0.3307 0.4919 0.2347; 0.5048 0.7504 0.2367; 0.3312 0.6617 0.4414; 0.5193 0.9388 0.4432; 0.3238 0.4961 0.7240; 0.5038 0.7433 0.7336; 0.3234 0.6602 0.9363; 0.5285 0.9174 0.9271; 0.6725 0.0008 0.2314; 0.8272 0.2477 0.1790; 0.6736 0.1670 0.4487; 0.8298 0.4041 0.4365; 0.6730 0.9982 0.6799; 0.8400 0.2479 0.6727; 0.6980 0.1699 0.8946; 0.8013 0.3919 0.9129; 0.6689 0.4978 0.1776; 0.8356 0.7507 0.2270; 0.6965 0.6408 0.4348; 0.8343 0.9125 0.4518; 0.6661 0.4961 0.6740; 0.8319 0.7482 0.6799; 0.6956 0.6309 0.9132; 0.8749 0.9281 0.8982"}}, "run_times": ["one phase's search with PET-MAD, and its r²SCAN+rVV10 relaxations in our DFT code, 2 runs (96 atoms): 115 to 217 s each on 8 vCPUs (AMD EPYC).", "r²SCAN+rVV10 relaxations and responses to fields and strains, for 1 phase, in our DFT code (96 atoms): 739 s on 16 vCPUs (AMD EPYC).", "the phases relaxed again in r²SCAN, in our DFT code, with steps from PET-MAD (96 atoms): 41 s on 8 vCPUs (AMD EPYC).", "r²SCAN relaxations and responses to fields and strains, for 1 phase, in our DFT code (96 atoms): 1,497 s on 16 vCPUs (Intel Xeon).", "the phases relaxed again in PBEsol, in our DFT code, with steps from PET-MAD (96 atoms): 44 s on 8 vCPUs (AMD EPYC).", "PBEsol relaxations and responses to fields and strains, for 1 phase, in our DFT code (96 atoms): 2,639 s on 16 vCPUs (Intel Xeon).", "the phases relaxed again in LDA, in our DFT code, with steps from PET-MAD (96 atoms): 154 s on 8 vCPUs (Intel Xeon).", "LDA relaxations and responses to fields and strains, for 1 phase, in our DFT code (96 atoms): 422 s on 16 vCPUs (AMD EPYC).", "HSE06 relaxations and responses to fields and strains, for 1 phase, in our DFT code (96 atoms): 172 s on one H100."]}